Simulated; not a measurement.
{"material": "amorphous La₀.₉Si₀.₁O₁.₅₅ on GaAs", "family": "amorphous insulators on silicon, germanium and other cubic channels", "design": {"channel": "GaAs", "host": "La", "guest": "Si", "share": 0.1, "nitrogen": 0}, "what": "one periodic stack of amorphous La₀.₉Si₀.₁O₁.₅₅ and GaAs(001), with two interfaces", "formula": "Ga48La42As40O85Si5", "method": "A stack is periodic, with two abrupt interfaces on GaAs(001), and has no native oxide, interlayer, hydrogen or fixed charge. Both of the channel's faces end in Ga. The insulator has just enough extra anions to take the electrons of the faces' cut bonds. The insulator was melted and quenched between the faces by the learned potential PET-MAD, with every mass set to 25 u, under restraints that keep the channel whole, its back bonds free of anions, the anions apart and the film unpolarised. Then r²SCAN relaxed it for up to about eight steps at one k-point, with the channel's inner planes held, and lined up the two sides by the potentials at their atoms. The insulator's edges are medians over 6 cells of the glass alone, which PET-MAD quenched and r²SCAN relaxed. They are from PBE0 with 1/ε∞ of exact exchange, in one snapshot of PET-MAD's zero-point and 300 K vibrations. The channel's edges are HSE06's at r²SCAN's lattice, with the valence edge raised as spin–orbit coupling raises r²SCAN's. The code is our DFT code, but for the channel's lattice and spin–orbit shift and the glass's ε∞, which are VASP's.", "check_against_measurements": {"summary": "This method failed its check, against internal photoemission from one group on 12 channels and photoemission from seven groups on silicon. Between channels, a change in the insulator's conduction edge over the channel's valence edge was 0.68 eV off (root mean square), where 0.5 was allowed and predicting no change gives 0.70. A change of insulator was 0.69 eV off for electrons, against 0.64, and 0.87 for holes, against 0.92. Without silica, both were about twice as far off as predicting no change. Against internal photoemission, the conduction edges of insulators other than silica lay 0.5 eV too low on silicon, on average, and 0.5 eV too high on germanium. Barriers for holes were 0.7 eV too high on average, and Al₂O₃'s and HfO₂'s on silicon 0.9 to 2.3 eV too high. Nine of the alloy channels weren't compared, SiGe among them. The channel's gap, which the barrier for electrons subtracts, is unchecked, as are the density, the permittivity and the bonds.", "properties": {}}, "caveats": ["The potential feels no long-range field, and it sets where the ions near the interface end up, and so the interface's dipole. Melting eight pairs again in r²SCAN moved their mean barriers by up to 0.7 eV, and the standard errors leave that out.", "A stack has a gap if r²SCAN gives it over 0.3 eV at its one k-point. The others are averaged in, and the mean is unsound if they are the majority.", "By our own rule, a cell is partly crystallised if its cations' strongest Bragg peak is over half a perfect crystal's. Glassy ones have 0.15 to 0.4 of it, and some lie between.", "The hybrid's gaps of these glasses can miss those of real films by about 2 eV either way. Silica's is 9.9 eV against a measured 8.9 (Afanas'ev and Stesmans, 2000)."], "against_photoemission": "This very pair wasn't compared. In the check's AlLaO₃ on GaAs, the insulator's conduction edge over the channel's valence edge is 0.48 eV above one group's measured value, and the barrier for holes is 0.13 eV below what follows from that group's gap of the insulator. This design may miss by another amount.", "this_stack": {"electron_barrier_ev": 2.109, "hole_barrier_ev": 2.099, "r2scan_gap_at_one_k_point_ev": 1.822}, "mean_of_all_stacks": {"electron_barrier_ev": 2.08, "hole_barrier_ev": 2.129, "percent_with_a_gap": 100.0}, "partly_crystallised": false, "strongest_bragg_peak_of_the_cations": 0.313, "mean_atom_of_the_channel_faces": {"bonds_to_insulator_anions": 1.938, "bonds_to_insulator_cations": 0.0, "bonds_along_the_face": 0.0, "share_with_under_four_bonds": 0.062}, "largest_force_left_ev_angstrom": 0.23, "quench_ps": 13.8, "structure_from_learned_potential": {"lattice_angstrom": [[11.336, 0.0, 0.0], [0.0, 11.336, 0.0], [0.0, 0.0, 33.577]], "sites_fractional": [["Ga", 0.9642, 0.953, 0.4289], ["Ga", 0.2233, 0.2334, 0.4141], ["Ga", 0.0425, 0.5088, 0.418], ["Ga", 0.2356, 0.7384, 0.4149], ["Ga", 0.5296, 0.0139, 0.4288], ["Ga", 0.7271, 0.2449, 0.4254], ["Ga", 0.5259, 0.5376, 0.4272], ["Ga", 0.7474, 0.7541, 0.4149], ["As", 0.1308, 0.3745, 0.3731], ["As", 0.3779, 0.1165, 0.3842], ["As", 0.1124, 0.8769, 0.38], ["As", 0.3837, 0.6275, 0.3791], ["As", 0.6192, 0.3825, 0.3837], ["As", 0.8733, 0.122, 0.387], ["As", 0.6207, 0.884, 0.3786], ["As", 0.8814, 0.6168, 0.3801], ["Ga", 0.9922, 0.2419, 0.3379], ["Ga", 0.2473, 0.9983, 0.3384], ["Ga", 0.9978, 0.7482, 0.3369], ["Ga", 0.2604, 0.5061, 0.3356], ["Ga", 0.4985, 0.2519, 0.3396], ["Ga", 0.7536, 0.0054, 0.3384], ["Ga", 0.5001, 0.7528, 0.3365], ["Ga", 0.7489, 0.4972, 0.3384], ["As", 0.125, 0.125, 0.2954], ["As", 0.375, 0.375, 0.2954], ["As", 0.125, 0.625, 0.2954], ["As", 0.375, 0.875, 0.2954], ["As", 0.625, 0.125, 0.2954], ["As", 0.875, 0.375, 0.2954], ["As", 0.625, 0.625, 0.2954], ["As", 0.875, 0.875, 0.2954], ["Ga", 0.0, 0.0, 0.2532], ["Ga", 0.25, 0.25, 0.2532], ["Ga", 0.0, 0.5, 0.2532], ["Ga", 0.25, 0.75, 0.2532], ["Ga", 0.5, 0.0, 0.2532], ["Ga", 0.75, 0.25, 0.2532], ["Ga", 0.5, 0.5, 0.2532], ["Ga", 0.75, 0.75, 0.2532], ["As", 0.125, 0.375, 0.211], ["As", 0.375, 0.125, 0.211], ["As", 0.125, 0.875, 0.211], ["As", 0.375, 0.625, 0.211], ["As", 0.625, 0.375, 0.211], ["As", 0.875, 0.125, 0.211], ["As", 0.625, 0.875, 0.211], ["As", 0.875, 0.625, 0.211], ["Ga", 0.0, 0.25, 0.1688], ["Ga", 0.25, 0.0, 0.1688], ["Ga", 0.0, 0.75, 0.1688], ["Ga", 0.25, 0.5, 0.1688], ["Ga", 0.5, 0.25, 0.1688], ["Ga", 0.75, 0.0, 0.1688], ["Ga", 0.5, 0.75, 0.1688], ["Ga", 0.75, 0.5, 0.1688], ["As", 0.125, 0.125, 0.1266], ["As", 0.375, 0.375, 0.1266], ["As", 0.125, 0.625, 0.1266], ["As", 0.375, 0.875, 0.1266], ["As", 0.625, 0.125, 0.1266], ["As", 0.875, 0.375, 0.1266], ["As", 0.625, 0.625, 0.1266], ["As", 0.875, 0.875, 0.1266], ["Ga", 0.998, 0.0013, 0.0832], ["Ga", 0.2536, 0.2479, 0.0856], ["Ga", 0.0035, 0.4979, 0.0832], ["Ga", 0.2481, 0.7511, 0.0833], ["Ga", 0.5059, 0.9948, 0.0845], ["Ga", 0.7576, 0.2429, 0.0838], ["Ga", 0.4979, 0.5036, 0.0851], ["Ga", 0.7561, 0.7461, 0.0833], ["As", 0.1374, 0.3721, 0.041], ["As", 0.3801, 0.1225, 0.0434], ["As", 0.1201, 0.8751, 0.0404], ["As", 0.3736, 0.6267, 0.0386], ["As", 0.6335, 0.3799, 0.0476], ["As", 0.882, 0.1228, 0.0348], ["As", 0.6378, 0.8772, 0.0401], ["As", 0.8849, 0.6227, 0.0386], ["Ga", 0.0403, 0.2342, 0.9967], ["Ga", 0.2323, 0.0211, 0.0032], ["Ga", 0.9911, 0.7627, 0.9933], ["Ga", 0.2858, 0.4633, 0.9978], ["Ga", 0.4999, 0.2668, 0.0086], ["Ga", 0.7848, 0.9673, 0.9913], ["Ga", 0.5305, 0.7301, 0.0019], ["Ga", 0.7386, 0.508, 0.0017], ["O", 0.633, 0.8799, 0.8738], ["O", 0.9028, 0.3943, 0.8714], ["O", 0.234, 0.3218, 0.782], ["La", 0.6201, 0.4525, 0.7405], ["O", 0.9547, 0.7283, 0.6944], ["La", 0.8114, 0.2248, 0.9305], ["O", 0.1368, 0.6162, 0.6115], ["O", 0.8675, 0.7501, 0.7871], ["Si", 0.6725, 0.6371, 0.5488], ["O", 0.4531, 0.3878, 0.7947], ["La", 0.2312, 0.7839, 0.5879], ["O", 0.618, 0.1407, 0.447], ["O", 0.9444, 0.0116, 0.6768], ["O", 0.7114, 0.3152, 0.6456], ["O", 0.9843, 0.314, 0.9539], ["O", 0.4525, 0.5359, 0.4758], ["O", 0.4266, 0.9056, 0.7229], ["La", 0.4583, 0.9252, 0.8445], ["O", 0.3805, 0.7624, 0.814], ["La", 0.2512, 0.0063, 0.4814], ["La", 0.1103, 0.3736, 0.5977], ["La", 0.284, 0.5448, 0.6619], ["La", 0.7538, 0.9713, 0.6542], ["La", 0.0396, 0.5795, 0.7391], ["O", 0.2929, 0.7044, 0.5295], ["O", 0.6493, 0.2704, 0.888], ["O", 0.1765, 0.1784, 0.5739], ["Si", 0.2982, 0.1089, 0.5632], ["La", 0.1583, 0.0442, 0.9049], ["La", 0.3975, 0.7163, 0.7437], ["O", 0.8496, 0.8444, 0.4461], ["Si", 0.3289, 0.425, 0.7716], ["O", 0.7181, 0.9597, 0.7224], ["O", 0.5937, 0.6499, 0.7765], ["O", 0.8181, 0.1057, 0.8188], ["La", 0.4951, 0.5759, 0.8321], ["O", 0.0018, 0.5147, 0.8029], ["O", 0.0406, 0.2363, 0.6475], ["O", 0.9445, 0.3135, 0.552], ["O", 0.788, 0.3123, 0.4708], ["O", 0.9477, 0.0831, 0.9017], ["La", 0.9804, 0.505, 0.9267], ["O", 0.1016, 0.7584, 0.7764], ["O", 0.5773, 0.0596, 0.6577], ["O", 0.4967, 0.1008, 0.8063], ["O", 0.8639, 0.8387, 0.9704], ["O", 0.7953, 0.0653, 0.5256], ["La", 0.1438, 0.5727, 0.5074], ["La", 0.3909, 0.9665, 0.6565], ["O", 0.3298, 0.6183, 0.8874], ["O", 0.3549, 0.4353, 0.7242], ["La", 0.0461, 0.3312, 0.827], ["O", 0.3908, 0.1049, 0.6], ["O", 0.1461, 0.6202, 0.4378], ["La", 0.0904, 0.8687, 0.705], ["O", 0.3784, 0.3972, 0.8877], ["O", 0.3807, 0.1598, 0.6939], ["O", 0.6799, 0.2363, 0.7468], ["La", 0.3599, 0.2315, 0.8422], ["O", 0.3882, 0.7649, 0.6305], ["O", 0.7138, 0.741, 0.5194], ["La", 0.7681, 0.3787, 0.5835], ["La", 0.6663, 0.2432, 0.8211], ["O", 0.5371, 0.6179, 0.6996], ["La", 0.8242, 0.5391, 0.4788], ["O", 0.004, 0.4418, 0.4665], ["O", 0.3663, 0.147, 0.5225], ["O", 0.6259, 0.6116, 0.9792], ["O", 0.1835, 0.9396, 0.645], ["O", 0.4743, 0.4741, 0.6157], ["O", 0.8077, 0.5262, 0.7215], ["La", 0.7396, 0.736, 0.7281], ["O", 0.9871, 0.2596, 0.7395], ["O", 0.2441, 0.4362, 0.5454], ["O", 0.6181, 0.5785, 0.8848], ["La", 0.2825, 0.7556, 0.943], ["La", 0.9559, 0.2165, 0.495], ["La", 0.6963, 0.7329, 0.9226], ["La", 0.1917, 0.7042, 0.8387], ["O", 0.3002, 0.9571, 0.9584], ["O", 0.2791, 0.3461, 0.6431], ["O", 0.7414, 0.6207, 0.5909], ["O", 0.9544, 0.8664, 0.5902], ["O", 0.1575, 0.1848, 0.4588], ["O", 0.1745, 0.1855, 0.8566], ["La", 0.5366, 0.0826, 0.7341], ["La", 0.0453, 0.0543, 0.615], ["O", 0.4974, 0.8022, 0.9528], ["O", 0.0248, 0.9853, 0.4794], ["O", 0.235, 0.5031, 0.9463], ["O", 0.3043, 0.8238, 0.4545], ["O", 0.1391, 0.1237, 0.9742], ["Si", 0.9856, 0.8308, 0.7929], ["La", 0.5998, 0.1255, 0.5182], ["O", 0.2185, 0.6917, 0.7068], ["O", 0.6492, 0.6454, 0.4419], ["O", 0.2475, 0.9734, 0.5525], ["O", 0.5802, 0.2131, 0.9646], ["La", 0.8232, 0.566, 0.8338], ["O", 0.8653, 0.6534, 0.8943], ["La", 0.9262, 0.6725, 0.6255], ["O", 0.2934, 0.5536, 0.7898], ["La", 0.8903, 0.3563, 0.6823], ["O", 0.4137, 0.3798, 0.9811], ["O", 0.0834, 0.6993, 0.9544], ["O", 0.0079, 0.8609, 0.8394], ["La", 0.4624, 0.7456, 0.4928], ["O", 0.9862, 0.9443, 0.7636], ["O", 0.6851, 0.4394, 0.8068], ["La", 0.4443, 0.4485, 0.5447], ["La", 0.5637, 0.6553, 0.6335], ["Si", 0.2737, 0.4891, 0.8995], ["O", 0.7697, 0.4346, 0.9535], ["O", 0.7209, 0.0151, 0.9429], ["La", 0.8833, 0.8683, 0.5214], ["O", 0.9201, 0.4653, 0.6236], ["O", 0.4912, 0.9607, 0.4792], ["O", 0.2481, 0.8551, 0.883], ["O", 0.1515, 0.4753, 0.8747], ["La", 0.4892, 0.2654, 0.6354], ["La", 0.8654, 0.1018, 0.7489], ["La", 0.5658, 0.4143, 0.9289], ["O", 0.7269, 0.7757, 0.658], ["O", 0.5319, 0.6552, 0.5564], ["La", 0.8384, 0.9625, 0.8673], ["O", 0.3976, 0.0758, 0.8886], ["La", 0.5092, 0.0279, 0.9448], ["La", 0.1939, 0.2682, 0.7016], ["O", 0.6865, 0.5056, 0.5287], ["O", 0.9552, 0.6511, 0.5164], ["O", 0.105, 0.4546, 0.691], ["O", 0.5774, 0.2824, 0.5629]]}, "structure_after_r2scan": {"lattice_angstrom": [[11.336, 0.0, 0.0], [0.0, 11.336, 0.0], [0.0, 0.0, 33.577]], "sites_fractional": [["Ga", 0.9532, 0.9567, 0.4305], ["Ga", 0.2298, 0.2279, 0.4134], ["Ga", 0.0418, 0.5107, 0.4167], ["Ga", 0.2346, 0.74, 0.4112], ["Ga", 0.5235, 0.0124, 0.4301], ["Ga", 0.7278, 0.2352, 0.4267], ["Ga", 0.5207, 0.5358, 0.4271], ["Ga", 0.7441, 0.7487, 0.4166], ["As", 0.1317, 0.3713, 0.3736], ["As", 0.3819, 0.1145, 0.3826], ["As", 0.1056, 0.8801, 0.3801], ["As", 0.3827, 0.6249, 0.3775], ["As", 0.6192, 0.3785, 0.3851], ["As", 0.8698, 0.119, 0.3859], ["As", 0.6185, 0.8806, 0.3799], ["As", 0.8797, 0.6165, 0.3805], ["Ga", 0.9918, 0.241, 0.3383], ["Ga", 0.2455, 0.9968, 0.3388], ["Ga", 0.9962, 0.7477, 0.3372], ["Ga", 0.2584, 0.5033, 0.3354], ["Ga", 0.4998, 0.2521, 0.3396], ["Ga", 0.7506, 0.0017, 0.3387], ["Ga", 0.5003, 0.7527, 0.3366], ["Ga", 0.7473, 0.4954, 0.3393], ["As", 0.125, 0.125, 0.2954], ["As", 0.375, 0.375, 0.2954], ["As", 0.125, 0.625, 0.2954], ["As", 0.375, 0.875, 0.2954], ["As", 0.625, 0.125, 0.2954], ["As", 0.875, 0.375, 0.2954], ["As", 0.625, 0.625, 0.2954], ["As", 0.875, 0.875, 0.2954], ["Ga", 0.0, 0.0, 0.2532], ["Ga", 0.25, 0.25, 0.2532], ["Ga", 0.0, 0.5, 0.2532], ["Ga", 0.25, 0.75, 0.2532], ["Ga", 0.5, 0.0, 0.2532], ["Ga", 0.75, 0.25, 0.2532], ["Ga", 0.5, 0.5, 0.2532], ["Ga", 0.75, 0.75, 0.2532], ["As", 0.125, 0.375, 0.211], ["As", 0.375, 0.125, 0.211], ["As", 0.125, 0.875, 0.211], ["As", 0.375, 0.625, 0.211], ["As", 0.625, 0.375, 0.211], ["As", 0.875, 0.125, 0.211], ["As", 0.625, 0.875, 0.211], ["As", 0.875, 0.625, 0.211], ["Ga", 0.0, 0.25, 0.1688], ["Ga", 0.25, 0.0, 0.1688], ["Ga", 0.0, 0.75, 0.1688], ["Ga", 0.25, 0.5, 0.1688], ["Ga", 0.5, 0.25, 0.1688], ["Ga", 0.75, 0.0, 0.1688], ["Ga", 0.5, 0.75, 0.1688], ["Ga", 0.75, 0.5, 0.1688], ["As", 0.125, 0.125, 0.1266], ["As", 0.375, 0.375, 0.1266], ["As", 0.125, 0.625, 0.1266], ["As", 0.375, 0.875, 0.1266], ["As", 0.625, 0.125, 0.1266], ["As", 0.875, 0.375, 0.1266], ["As", 0.625, 0.625, 0.1266], ["As", 0.875, 0.875, 0.1266], ["Ga", 0.9968, 0.0027, 0.0832], ["Ga", 0.2511, 0.2506, 0.0859], ["Ga", 0.002, 0.4994, 0.0831], ["Ga", 0.2466, 0.7527, 0.0834], ["Ga", 0.505, 0.9954, 0.0844], ["Ga", 0.7558, 0.2446, 0.0836], ["Ga", 0.4975, 0.504, 0.0852], ["Ga", 0.7538, 0.7485, 0.0829], ["As", 0.1362, 0.3767, 0.0418], ["As", 0.3762, 0.1242, 0.0452], ["As", 0.119, 0.8769, 0.0409], ["As", 0.3737, 0.6296, 0.0401], ["As", 0.6296, 0.3791, 0.0473], ["As", 0.8795, 0.1252, 0.0362], ["As", 0.6374, 0.8824, 0.0402], ["As", 0.8799, 0.622, 0.0392], ["Ga", 0.034, 0.2393, 0.9986], ["Ga", 0.231, 0.0264, 0.0038], ["Ga", 0.9848, 0.766, 0.9951], ["Ga", 0.2844, 0.4711, 0.9988], ["Ga", 0.4931, 0.2656, 0.0086], ["Ga", 0.7838, 0.9757, 0.9903], ["Ga", 0.5277, 0.7354, 0.0028], ["Ga", 0.7318, 0.5092, 0.0011], ["O", 0.6107, 0.9049, 0.8776], ["O", 0.8912, 0.3783, 0.8731], ["O", 0.2056, 0.3275, 0.7812], ["La", 0.5888, 0.459, 0.7383], ["O", 0.9264, 0.7305, 0.6967], ["La", 0.8183, 0.2449, 0.924], ["O", 0.1059, 0.6136, 0.6118], ["O", 0.8492, 0.7166, 0.7871], ["Si", 0.6482, 0.6348, 0.5469], ["O", 0.4231, 0.4007, 0.7931], ["La", 0.1834, 0.7901, 0.5874], ["O", 0.6178, 0.1343, 0.4492], ["O", 0.9029, 0.018, 0.6752], ["O", 0.6911, 0.3035, 0.6455], ["O", 0.9828, 0.326, 0.9567], ["O", 0.4374, 0.5384, 0.4741], ["O", 0.3791, 0.9164, 0.7205], ["La", 0.4359, 0.9356, 0.8437], ["O", 0.3624, 0.7702, 0.8131], ["La", 0.2298, 0.9829, 0.4852], ["La", 0.0808, 0.3879, 0.5973], ["La", 0.2562, 0.5564, 0.6622], ["La", 0.715, 0.9734, 0.6507], ["La", 0.019, 0.5786, 0.7424], ["O", 0.2594, 0.7478, 0.5238], ["O", 0.6332, 0.2754, 0.8866], ["O", 0.1271, 0.197, 0.5618], ["Si", 0.2513, 0.1207, 0.5619], ["La", 0.1555, 0.0572, 0.9058], ["La", 0.3708, 0.7251, 0.7425], ["O", 0.8401, 0.847, 0.4467], ["Si", 0.2964, 0.4347, 0.771], ["O", 0.6766, 0.9595, 0.7198], ["O", 0.5648, 0.6535, 0.7717], ["O", 0.8125, 0.1313, 0.8176], ["La", 0.4812, 0.5824, 0.8306], ["O", 0.9712, 0.4823, 0.7998], ["O", 0.019, 0.2393, 0.6453], ["O", 0.9181, 0.354, 0.5463], ["O", 0.8008, 0.3014, 0.4697], ["O", 0.9484, 0.0901, 0.8996], ["La", 0.9853, 0.5166, 0.9281], ["O", 0.0773, 0.7636, 0.7785], ["O", 0.5377, 0.0592, 0.6517], ["O", 0.4717, 0.1076, 0.8041], ["O", 0.8575, 0.8411, 0.9725], ["O", 0.7526, 0.0309, 0.5428], ["La", 0.1335, 0.5881, 0.5054], ["La", 0.3512, 0.9708, 0.6536], ["O", 0.3319, 0.6365, 0.8883], ["O", 0.3194, 0.4433, 0.7234], ["La", 0.0064, 0.2927, 0.8173], ["O", 0.3258, 0.1301, 0.6029], ["O", 0.1433, 0.625, 0.4352], ["La", 0.0621, 0.8695, 0.7074], ["O", 0.3641, 0.4107, 0.8862], ["O", 0.3547, 0.171, 0.6931], ["O", 0.6544, 0.2361, 0.7454], ["La", 0.3368, 0.2444, 0.8401], ["O", 0.3518, 0.7691, 0.628], ["O", 0.6882, 0.7423, 0.5189], ["La", 0.7392, 0.3822, 0.5844], ["La", 0.642, 0.2471, 0.8186], ["O", 0.4949, 0.6183, 0.6957], ["La", 0.8188, 0.5184, 0.4813], ["O", 0.0112, 0.4402, 0.4654], ["O", 0.3369, 0.1331, 0.5232], ["O", 0.6228, 0.6178, 0.98], ["O", 0.145, 0.9453, 0.6476], ["O", 0.4686, 0.4714, 0.6124], ["O", 0.7723, 0.5238, 0.7171], ["La", 0.7227, 0.7397, 0.7266], ["O", 0.9687, 0.2446, 0.7413], ["O", 0.2266, 0.452, 0.5444], ["O", 0.6089, 0.5855, 0.8834], ["La", 0.2773, 0.7675, 0.9437], ["La", 0.9878, 0.2411, 0.4961], ["La", 0.6881, 0.7341, 0.9221], ["La", 0.1766, 0.7128, 0.8399], ["O", 0.3008, 0.9675, 0.9588], ["O", 0.2527, 0.3619, 0.6416], ["O", 0.7157, 0.6203, 0.5893], ["O", 0.9558, 0.8478, 0.5889], ["O", 0.1607, 0.1727, 0.4564], ["O", 0.1561, 0.1873, 0.8528], ["La", 0.5018, 0.0855, 0.732], ["La", 0.0129, 0.057, 0.6147], ["O", 0.4914, 0.8063, 0.9544], ["O", 0.0084, 0.9902, 0.4813], ["O", 0.2388, 0.5182, 0.9477], ["O", 0.3116, 0.8309, 0.4471], ["O", 0.131, 0.1266, 0.9767], ["Si", 0.9503, 0.8169, 0.7941], ["La", 0.5821, 0.1111, 0.5214], ["O", 0.1862, 0.6995, 0.7073], ["O", 0.6475, 0.6365, 0.442], ["O", 0.1966, 0.9845, 0.558], ["O", 0.5666, 0.213, 0.9638], ["La", 0.8105, 0.5466, 0.8377], ["O", 0.8564, 0.6461, 0.8973], ["La", 0.8964, 0.6705, 0.628], ["O", 0.2593, 0.5636, 0.7887], ["La", 0.8625, 0.3546, 0.6828], ["O", 0.4082, 0.3823, 0.9827], ["O", 0.0787, 0.7027, 0.9569], ["O", 0.9658, 0.8521, 0.8403], ["La", 0.4526, 0.7473, 0.4908], ["O", 0.9274, 0.9271, 0.764], ["O", 0.656, 0.4449, 0.8063], ["La", 0.4282, 0.4435, 0.5427], ["La", 0.533, 0.6603, 0.631], ["Si", 0.2691, 0.5105, 0.9], ["O", 0.7586, 0.4365, 0.9531], ["O", 0.7266, 0.0258, 0.9419], ["La", 0.863, 0.8617, 0.5228], ["O", 0.8886, 0.4646, 0.625], ["O", 0.4831, 0.9582, 0.4802], ["O", 0.23, 0.8668, 0.8836], ["O", 0.1422, 0.5142, 0.8776], ["La", 0.4598, 0.2683, 0.6343], ["La", 0.8304, 0.0975, 0.7443], ["La", 0.5545, 0.4137, 0.9279], ["O", 0.7013, 0.774, 0.6561], ["O", 0.5062, 0.6525, 0.5542], ["La", 0.8232, 0.9812, 0.8674], ["O", 0.3789, 0.0892, 0.8866], ["La", 0.5127, 0.0328, 0.9389], ["La", 0.1699, 0.2757, 0.6998], ["O", 0.6624, 0.503, 0.527], ["O", 0.9397, 0.6508, 0.5134], ["O", 0.0711, 0.4581, 0.6913], ["O", 0.5514, 0.2755, 0.562]]}, "definitions": "The barrier for holes is the channel's valence edge less the insulator's, and that for electrons is the insulator's conduction edge less the channel's. By our own rule, the glass's valence edge passes over one filled level for every 20 anions, which in oxides usually puts it 0.2 to 0.7 eV under the highest, and with nitrogen can put it further. Its conduction edge passes over up to as many empty levels that are spread over fewer than ten atoms.", "run_times": ["r²SCAN and HSE06 on the channel's crystal in our DFT code (8 atoms): 46 s on 16 vCPUs (Intel Xeon).", "melt, quench and vibrations of the glass with PET-MAD, 6 runs (97 atoms): 786 to 857 s each on 4 vCPUs (Intel Xeon).", "r²SCAN relaxation of the glass in our DFT code, 6 runs (97 atoms): 129 to 767 s each on 16 vCPUs (AMD EPYC, Intel Xeon).", "levels of the glass in our DFT code, once with HSE06 and twice with dielectric-dependent PBE0, 6 runs (97 atoms): 252 to 488 s each on 16 vCPUs (AMD EPYC, Intel Xeon).", "melt and quench of the insulator on the channel with PET-MAD, 10 runs (220 atoms): 1,036 to 1,481 s each on 16 vCPUs (AMD EPYC).", "r²SCAN relaxation of the stack in our DFT code, 10 runs (220 atoms): 282 to 571 s each on 16 vCPUs (AMD EPYC, Intel Xeon)."]}